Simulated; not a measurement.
{"title": "On SrF₂(111), one Sr atom takes 1 PMe₃", "sort": "ligand addition", "process": "A model of a step in thermal atomic layer etching. Materials and reagents are varied systematically, so this pair needn't be a known or workable etch.", "surface": "SrF₂(111). The reacting atom is one of the top Sr atoms, chosen for its low coordination. It starts with 7 F as neighbours, of which no F is terminal.", "notation": "Each energy is that of its equation's right side less the left, so it's negative where energy is released. What isn't in square brackets is a gas. PMe₃ is trimethylphosphine.", "series": [{"series": "On fluorides and fluorinated surfaces, a metal atom takes 1 PMe₃", "what_changes": "the surface", "here": "SrF₂(111)"}, {"series": "On the (111) face of a fluorite difluoride, a metal atom takes 1 PMe₃", "what_changes": "the compound", "here": "SrF₂"}, {"series": "On SrF₂(111), one Sr atom takes 1 of a neutral base", "what_changes": "the ligand", "here": "PMe₃"}, {"series": "On SrF₂(111), one Sr atom takes one PMe₃ after another", "what_changes": "their number", "here": 1}], "method": {"slab": "The slab was cut from the crystal, at r²SCAN+rVV10's lattice, as a stoichiometric and nonpolar one whose ending the learned potential PET-MAD chose. Both its sides were relaxed in r²SCAN+rVV10 before its lowest atoms were held. For this record DFT relaxed all but the 18 held atoms of the slab's 81 (Sr₂₇F₅₄), in a periodic cell of 12.23 by 12.23 Å at 60° (1.29 nm²) that is 27.5 Å high.", "dft": "Plane-wave PAW DFT in our DFT code, with a cutoff of 570 eV (around which the plane waves fade out), the Γ point alone, Gaussian smearing of 0.02 eV and a dipole correction. Each gas is one molecule in a box, at the same cutoff. Structures were converged on r²SCAN+rVV10's own forces, to 0.03 eV/Å unless a doubt says otherwise, by our optimiser, in which a learned potential only chooses the next point. Each energy is then a single point with a search for lower electronic states, magnetic ones included. The values in HSE06-D3(BJ), rev-vdW-DF2, RPBE and ωB97M-V are such single points on r²SCAN+rVV10's structures, and not those methods' own minima or saddles. RPBE has no dispersion term, so can put a state that dispersion binds, as it does a large adsorbed molecule, far too high.", "search": "Each changed surface was searched with the potential PET-MAD-S 1.6, learned from r²SCAN without spin, with D3(BJ) added, in 144 to 480 relaxations from random starts, short hot dynamics, ligands placed anew and hops of anions. Only forms in which every ligand is whole and bonded to the reacting atom, and no other metal atom has moved by over 1.6 Å, were counted. Those counts include a deeper search, from new starts and with more moves of anions, for the surface without its Sr atom and 2 F. The vacancy was also searched without the limit on moves, which gained 0.1 eV at most. Molecules' shapes and spins were searched with the learned potential OrbMol-v2. DFT relaxed the lowest one or few of each, and its own lowest is given. A lower form may exist.", "crystal": "The bulk crystal is SrF₂ in the space group Fm-3m, relaxed in r²SCAN+rVV10, with a 6×6×6 mesh of k-points."}, "known_errors": ["This sort of step hasn't been checked against measurements on surfaces.", "A search with twice the effort and another seed led DFT to a form of one of the changed surfaces over 0.1 eV lower in 11 of 46 repeated cases (by up to 1.33 eV). Those repeats were made without any deeper search. On halides, slabs with 1.5 to 2.1 times the atoms changed 12 cases' energies by 0.076 eV on average (2.1% of their mean size), and by at most 0.22. VASP, on the same structures and where it found the same total moments, changed 26 cases' energies by 0.035 eV on average (1.3% of their mean size), and by at most 0.18. A finer k-mesh changed 24 cases' energies by 0.007 eV on average (0.2% of their mean size), and by at most 0.08.", "With two or more ligands on the atom, one search alone can miss a far lower form. ", "Molecules and crystals passed our check of the changes between like cases, against measured or tabulated enthalpies, which include the vibrations that these energies lack. r²SCAN+rVV10's mean errors, with their shares of the enthalpies' mean size, were 0.17 eV (5%) for 19 sublimations of halides, 0.10 eV (9%) for 13 gaseous dimers and adducts, 0.31 eV (33%) for 9 gas reactions that each exchange two to four F for Cl (half of it from InF₃ alone) and 0.33 eV (35%) for 4 reactions that form gaseous acetylacetonates. In the first two groups its values mostly lie above the enthalpies. On r²SCAN+rVV10's structures the four shares were 4, 8, 50 and 52% in HSE06-D3(BJ); 11, 10, 39 and 46% in rev-vdW-DF2; 43, 42, 41 and 53% in RPBE; 4, 5, 35 and 24% in ωB97M-V.", "Energies are electronic ones, extrapolated to no smearing, with no zero-point, thermal or entropy terms and no spin–orbit coupling. They hold for this slab and coverage, and the slab's size wasn't varied for this case.", "These are differences between minima. No barrier was calculated, nor any decomposition of the ligands, and each gas is the one written molecule, though some would condense or form larger ones."], "values": [{"quantity": "energy to take up the last ligand", "definition": "[the starting surface] + PMe₃ → [the surface with 1 PMe₃ on its Sr atom]", "eV": {"r²SCAN+rVV10": -0.54, "HSE06-D3(BJ)": -0.7, "rev-vdW-DF2": -0.48, "RPBE": -0.03, "ωB97M-V": -0.53}, "agreement": "The 4 methods with dispersion agree on the sign, and span 0.22 eV, or 41% of r²SCAN+rVV10's value."}, {"quantity": "energy for the atom to leave with its ligands", "definition": "[the surface with 1 PMe₃ on its Sr atom] → [the surface without its Sr atom and 2 F] + SrF₂(PMe₃)", "eV": {"r²SCAN+rVV10": 6.55, "HSE06-D3(BJ)": 6.56, "rev-vdW-DF2": 5.99, "RPBE": 4.56, "ωB97M-V": 6.66}, "agreement": "The 4 methods with dispersion agree on the sign, and span 0.67 eV, or 10% of r²SCAN+rVV10's value. RPBE, without dispersion, has the same sign as r²SCAN+rVV10."}, {"quantity": "energy for the atom to leave as its plain halide", "definition": "[the starting surface] → [the surface without its Sr atom and 2 F] + SrF₂", "eV": {"r²SCAN+rVV10": 6.8, "HSE06-D3(BJ)": 6.65, "rev-vdW-DF2": 6.22, "RPBE": 5.05, "ωB97M-V": 6.88}, "agreement": "The 4 methods with dispersion agree on the sign, and span 0.66 eV, or 10% of r²SCAN+rVV10's value. RPBE, without dispersion, has the same sign as r²SCAN+rVV10."}, {"quantity": "energy of the whole removal from this site", "definition": "[the starting surface] + PMe₃ → [the surface without its Sr atom and 2 F] + SrF₂(PMe₃)", "eV": {"r²SCAN+rVV10": 6.01, "HSE06-D3(BJ)": 5.86, "rev-vdW-DF2": 5.51, "RPBE": 4.53, "ωB97M-V": 6.13}, "agreement": "The 4 methods with dispersion agree on the sign, and span 0.62 eV, or 10% of r²SCAN+rVV10's value. RPBE, without dispersion, has the same sign as r²SCAN+rVV10."}, {"quantity": "energy of the whole removal from the bulk crystal", "definition": "[one Sr atom's share of the bulk crystal] + PMe₃ → SrF₂(PMe₃)", "eV": {"r²SCAN+rVV10": 3.85, "HSE06-D3(BJ)": 3.79, "rev-vdW-DF2": 3.49, "RPBE": 2.77, "ωB97M-V": 3.89}, "agreement": "The 4 methods with dispersion agree on the sign, and span 0.40 eV, or 10% of r²SCAN+rVV10's value. RPBE, without dispersion, has the same sign as r²SCAN+rVV10."}], "states": {"about": "All of these are r²SCAN+rVV10's, unless a key names another method. An atom's number is its place in the cell, and a bonded neighbour is any atom within about 1.3 times the sum of the covalent radii. A slab's gap and edges are those of the whole thin slab at its k-points, surface states and underside included, so they aren't the material's own. Where a molecule has no bound empty level, its LUMO is a state of its box. The dipole is the whole cell's, and is positive where its positive end is on top. Numbers differ from state to state. Positions are those of the reacting atom, its ligands and their bonded neighbours, or of the atoms around a vacancy, with the vacuum along +z.", "each": [{"state": "the starting surface", "formula": "Sr₂₇F₅₄", "bonded_neighbours_Å": {"Sr21": "F45 2.47, F70 2.49, F71 2.49, F65 2.49, F43 2.50, F63 2.50, F44 2.50"}, "bonds_that_tie_it_to_the_surface_Å": {"Sr21": [2.47, 2.49, 2.49, 2.49, 2.5, 2.5, 2.5]}, "bader_charges_e": {"Sr21": 1.72}, "gap_eV": {"r²SCAN+rVV10": 7.2, "HSE06-D3(BJ)": 8.32}, "band_edges_from_the_vacuum_eV": {"r²SCAN+rVV10": {"highest_filled": -8.15, "lowest_empty": -0.95}, "HSE06-D3(BJ)": {"highest_filled": -9.22, "lowest_empty": -0.9}}, "dipole_e_Å": 0.0, "positions_Å": "Sr21 10.19 3.53 13.45; F43 10.19 1.17 12.61; F44 12.23 4.70 12.61; F45 10.19 3.53 10.98; F63 8.15 4.70 12.61; F65 12.23 2.35 14.26; F70 10.19 5.88 14.25; F71 8.15 2.35 14.26"}, {"state": "the surface with 1 PMe₃ on its Sr atom", "formula": "Sr₂₇PC₃H₉F₅₄", "other_starts_relaxed_by_dft_lie_higher_by_eV": [0.02, 0.02, 0.02], "bonded_neighbours_Å": {"Sr21": "F70 2.51, F63 2.51, F44 2.51, F43 2.52, F45 2.53, F71 2.54, F65 2.55, P82 3.20"}, "bonds_that_tie_it_to_the_surface_Å": {"Sr21": [2.51, 2.51, 2.51, 2.52, 2.53, 2.54, 2.55]}, "ligands'_bonds_to_metal_atoms_Å": ["PMe₃: P82–Sr21 3.20"], "rise_from_its_starting_place_Å": 0.06, "bader_charges_e": {"Sr21": 1.7, "P82": 1.63, "sum over the ligands": 0.04}, "gap_eV": {"r²SCAN+rVV10": 4.88, "HSE06-D3(BJ)": 5.37}, "band_edges_from_the_vacuum_eV": {"r²SCAN+rVV10": {"highest_filled": -5.52, "lowest_empty": -0.64}, "HSE06-D3(BJ)": {"highest_filled": -6.07, "lowest_empty": -0.71}}, "dipole_e_Å": 0.29, "positions_Å": "Sr21 10.19 3.54 13.51; F43 10.19 1.18 12.63; F44 12.23 4.70 12.62; F45 10.19 3.53 10.98; F63 8.15 4.70 12.62; F65 12.28 2.31 14.27; F70 10.19 5.93 14.25; F71 8.09 2.33 14.26; P82 10.24 3.06 16.67; C83 9.76 1.30 16.92; C84 11.86 3.11 17.53; C85 9.15 3.86 17.92; H86 10.36 0.65 16.28; H87 8.72 1.18 16.64; H88 9.89 0.98 17.96; H89 11.80 2.70 18.54; H90 12.57 2.53 16.94; H91 12.21 4.14 17.58; H92 9.40 4.92 17.98; H93 9.26 3.41 18.91; H94 8.11 3.78 17.59"}, {"state": "PMe₃", "formula": "PC₃H₉", "bader_charges_e": {"P1": 1.6}}, {"state": "the surface without its Sr atom and 2 F", "formula": "Sr₂₆F₅₂", "other_starts_relaxed_by_dft_lie_higher_by_eV": [0.28, 0.48], "bonded_neighbours_Å": {"F62": "Sr20 2.35, Sr19 2.44, Sr18 2.46", "F42": "Sr26 2.36, Sr23 2.44, Sr8 2.46", "F43": "Sr21 2.41, Sr24 2.41, Sr9 2.51", "F44": "Sr9 2.38, Sr18 2.38, Sr8 2.38", "F68": "Sr19 2.34, Sr23 2.34", "Sr20": "F62 2.35, F50 2.39, F51 2.41, F69 2.43, F52 2.46, F65 2.49", "Sr26": "F42 2.36, F50 2.38, F53 2.41, F63 2.43, F56 2.46, F65 2.48", "Sr24": "F58 2.36, F61 2.40, F43 2.41, F67 2.44, F56 2.46, F64 2.47"}, "gap_eV": {"r²SCAN+rVV10": 5.98, "HSE06-D3(BJ)": 7.01}, "dipole_e_Å": 0.24, "positions_Å": "Sr20 8.00 7.05 13.36; Sr24 8.29 14.25 13.37; Sr26 6.03 10.44 13.36; F42 4.12 11.61 12.62; F43 6.28 15.40 12.67; F44 10.20 3.54 10.73; F62 8.04 4.81 12.62; F68 7.66 2.07 14.63"}, {"state": "SrF₂(PMe₃)", "formula": "SrPC₃H₉F₂", "other_starts_relaxed_by_dft_lie_higher_by_eV": [0.0], "bonded_neighbours_Å": {"Sr1": "F2 2.13, F3 2.16, P4 3.13"}, "bader_charges_e": {"Sr1": 1.64, "F2": -0.85, "F3": -0.84, "P4": 1.58}, "homo_lumo_gap_eV": {"r²SCAN+rVV10": 5.27, "HSE06-D3(BJ)": 5.49}, "positions_Å": "Sr1 7.97 10.30 8.85; F2 6.55 10.26 7.27; F3 9.67 11.62 9.01; P4 10.64 8.69 8.57; C5 11.22 6.97 8.30; C6 11.35 9.56 7.13; C7 11.74 9.27 9.90; H8 10.72 6.54 7.43; H9 12.30 6.94 8.14; H10 10.97 6.36 9.17; H11 11.19 10.63 7.28; H12 10.85 9.25 6.21; H13 12.42 9.36 7.03; H14 12.79 9.11 9.65; H15 11.55 10.34 10.04; H16 11.52 8.75 10.83"}, {"state": "SrF₂", "formula": "SrF₂", "bonded_neighbours_Å": {"Sr1": "F3 2.11, F2 2.11"}, "bader_charges_e": {"Sr1": 1.68, "F3": -0.84}}]}, "run_times": ["r²SCAN+rVV10 relaxation in our DFT code, with the learned potential PET-MAD choosing the steps, 11 runs (78 to 94 atoms): 25 to 91 s each on 16 vCPUs (AMD EPYC, Intel Xeon).", "r²SCAN+rVV10 single point in our DFT code, with a search for lower electronic states, 11 runs (78 to 94 atoms): 33 to 120 s each on 16 vCPUs (AMD EPYC, Intel Xeon).", "search for low forms with the learned potential PET-MAD and D3(BJ), 5 runs (78 to 94 atoms): 1,012 to 2,594 s each on 16 vCPUs (AMD EPYC, Intel Xeon).", "search for low forms with the learned potential PET-MAD and D3(BJ) (81 atoms): 1,567 s on 32 vCPUs (AMD EPYC).", "rev-vdW-DF2 single point in our DFT code, with a search for lower electronic states, 4 runs (78 to 94 atoms): 29 to 46 s each on 16 vCPUs (AMD EPYC).", "RPBE single point in our DFT code, with a search for lower electronic states, 4 runs (78 to 94 atoms): 20 to 47 s each on 16 vCPUs (AMD EPYC, AMD EPYC 9755).", "HSE06-D3(BJ) single point in our DFT code, with a search for lower electronic states, 3 runs (78 to 81 atoms): 13 to 14 s each on one H200.", "ωB97M-V single point in our DFT code, with a search for lower electronic states, 2 runs (78 to 81 atoms): 20 to 23 s each on one H200.", "HSE06-D3(BJ) single point in our DFT code, with a search for lower electronic states (94 atoms): 199 s on 16 vCPUs (AMD EPYC).", "ωB97M-V single point in our DFT code, with a search for lower electronic states (94 atoms): 1,362 s on 16 vCPUs (Intel Xeon 6975P-C).", "search for a molecule's low forms with the learned potential OrbMol-v2, 3 runs (3 to 16 atoms): 8 to 61 s each on 8 vCPUs (AMD EPYC).", "r²SCAN+rVV10 relaxation of a molecule in our DFT code, with the learned potential OrbMol-v2 choosing the steps, 4 runs (3 to 16 atoms): 23 to 106 s each on 16 vCPUs (AMD EPYC, Intel Xeon).", "r²SCAN+rVV10 single point of a molecule in our DFT code, with a search for lower electronic states, 2 runs (3 to 13 atoms): 29 to 38 s each on 8 vCPUs (AMD EPYC).", "rev-vdW-DF2 single point of a molecule in our DFT code, with a search for lower electronic states, 2 runs (3 to 13 atoms): 22 to 26 s each on 8 vCPUs (AMD EPYC).", "RPBE single point of a molecule in our DFT code, with a search for lower electronic states, 2 runs (3 to 13 atoms): 10 to 13 s each on 8 vCPUs (AMD EPYC).", "HSE06-D3(BJ) single point of a molecule in our DFT code, with a search for lower electronic states, 2 runs (3 to 13 atoms): 25 to 32 s each on 8 vCPUs (AMD EPYC).", "ωB97M-V single point of a molecule in our DFT code, with a search for lower electronic states, 2 runs (3 to 13 atoms): 75 to 83 s each on 8 vCPUs (AMD EPYC).", "ωB97M-V single point in our DFT code, with a search for lower electronic states (78 atoms): 22 s on one H100.", "r²SCAN+rVV10 single point of a molecule in our DFT code, with a search for lower electronic states, 2 runs (16 atoms): 104 to 111 s each on 16 vCPUs (AMD EPYC 9755, Intel Xeon).", "rev-vdW-DF2 single point of a molecule in our DFT code, with a search for lower electronic states (16 atoms): 46 s on 16 vCPUs (Intel Xeon).", "RPBE single point of a molecule in our DFT code, with a search for lower electronic states (16 atoms): 64 s on 16 vCPUs (Intel Xeon).", "HSE06-D3(BJ) single point of a molecule in our DFT code, with a search for lower electronic states (16 atoms): 94 s on 16 vCPUs (AMD EPYC).", "ωB97M-V single point of a molecule in our DFT code, with a search for lower electronic states (16 atoms): 361 s on 16 vCPUs (Intel Xeon).", "r²SCAN+rVV10 single point of the bulk crystal in our DFT code, with a search for lower electronic states (3 atoms): 4 s on 16 vCPUs (AMD EPYC).", "rev-vdW-DF2 single point of the bulk crystal in our DFT code, with a search for lower electronic states (3 atoms): 4 s on 16 vCPUs (AMD EPYC).", "RPBE single point of the bulk crystal in our DFT code, with a search for lower electronic states (3 atoms): 3 s on 16 vCPUs (AMD EPYC).", "HSE06-D3(BJ) single point of the bulk crystal in our DFT code, with a search for lower electronic states (3 atoms): 30 s on 16 vCPUs (AMD EPYC).", "ωB97M-V single point of the bulk crystal in our DFT code, with a search for lower electronic states (3 atoms): 18 s on one H200."]}